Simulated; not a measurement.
{"formula": "Mn2Al3", "space_group": "P4_132", "property": "phonon-limited electrical resistivity", "method": {"name": "An attempt at harmonic phonons and their coupling to the electrons by linear response in r²SCAN, without spin–orbit coupling, and then at the Boltzmann equation, whose result our own script scales to the converged plasma energy", "program": "dft", "known_error": "In our tests it gave 0.35 to 1.6 times the measured resistivities of 37 compounds, and typically 0.85 times."}, "notes": ["The remaining notes are on the crystal's structure and ground state.", "r²SCAN can give a metal moments that are too large, or that the real one lacks, and can choose the wrong order."], "caution": "Some of these results are doubtful; see the notes after them.", "structure": {"cell": {"a": 6.538}, "sites": [["Mn", "8c", 0.0638, 0.0638, 0.0638], ["Al", "12d", 0.125, 0.2011, 0.4511]], "relaxed_in": "r²SCAN", "starting_structure": "a calculated one from the Materials Project"}, "values": {"resistivity_300K_microohm_cm": null}, "ground_state": {"method": "r²SCAN", "program": "dft", "energy_above_hull_meV_per_atom": 92, "magnetic_order": "antiferromagnetic"}, "notes_on_the_results": {"notes": ["No value is given. The ground state has moments, which a run in PBEsol didn't keep, and this calculation is of the crystal without them.", "The run's numbers follow all the same. They may be far off.", "The DFT code relaxed the crystal again in r²SCAN, where its volume is 8.9% smaller. Linear response gave its harmonic phonons and their coupling to the electrons, on a mesh that stands for a supercell 13 Å wide. The electrons' smearing of 0.4 eV, with which the phonons were calculated, can hide a weak charge-density wave. For the sums over the Fermi surface, the phonons and their coupling were interpolated onto a much denser mesh.", "By the Boltzmann equation, phonons give a perfect crystal 80.3 μΩ cm at 300 K.", "Carriers, in r²SCAN: a plasma energy of 2.17 eV, 0.40 states per eV per atom at the Fermi level, and a root mean square speed of 0.24 × 10⁶ m/s. The density of states is averaged over much less than 0.1 eV, and a mean over that range differs from it.", "Scattering: λ = 0.31, and λ_tr = 0.32 with each collision counted by how much it turns the current. Half of λ_tr comes from phonons under 25.5 meV. The lifetime, by Drude's formula, is 12.9 fs.", "In μΩ cm, the resistivity is 1207 λ_tr over the square of the plasma energy in eV, times 0.91 for how fully 300 K excites the phonons, and times 1.07 for the rest: the current favours the states that scatter least, and the bands change within kT of the Fermi level. With only the temperature and the phonons' excitation changed, as in Ziman's formula, it rises by 0.394% per K at 300 K, and falls to 8.5 μΩ cm at 77 K, where that formula errs high. Half of the resistivity at 77 K comes from phonons under 18.3 meV.", "The mean free path, weighted by the current, is 3.18 nm. A square wire 8 nm wide along an edge of the cubic cell would have 105 μΩ cm, if its walls scatter every electron diffusely. Wires in other directions may differ: in our two tests on cubic metals, they gave up to 7% more in NiAl, and about twice as much in ReO₃.", "By Drude's formula, the resistivity is scaled from the plasma energy on the Fermi surface's mesh to the converged one. The mean free path isn't scaled, and its change with the mesh isn't given. With an eighth of the points on the mesh for the Fermi surface, the resistivity comes out 28% higher, and the wire's differs by 16%. The density of states on the mesh for the Fermi surface is 6% below the converged one, so λ is probably about as much too low. The figure that is given for the states at the Fermi level is the converged one, and not the mesh's. The phonons' own mesh wasn't refined.", "The remaining notes are on the crystal's structure and ground state.", "In its magnetic order, a distortion strains the crystal by up to 0.9% and shifts atoms by up to 0.04 Å, which is averaged out in the structure that is given."]}, "run_times": {"this_property": ["r²SCAN single point, 2 runs (20 atoms): 8 s (32 k-points) and 22 s (500 k-points) on 4 vCPUs (AMD EPYC).", "r²SCAN relaxation (20 atoms, 128 k-points, 5 steps): 13 s on 16 vCPUs (AMD EPYC).", "r²SCAN DFPT electron–phonon coupling with its ground state, Boltzmann resistivity and Eliashberg equations (20 atoms, 6×6×6 k-mesh, 2×2×2 q-mesh, 14×14×14 fine k- and q-mesh): 3.8 h on 60 vCPUs (Intel Xeon).", "Together these used 231 vCPU-hours."]}}